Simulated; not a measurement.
{"material": "Pm-3m NbIr₃(110) on Cmcm YSi(111)", "family": "joints between two conductors", "design": {"substrate": "YSi", "film": "NbIr3", "fit": 1}, "method": "One abrupt interface between two stoichiometric slabs in vacuum, at 0 K, with the film strained to the substrate. Indices are on the axes of each space group's standard setting. Each crystal was relaxed beforehand in r²SCAN+rVV10 in VASP. The learned potential PET-MAD ranked its faces and endings, and with D3 chose the arrangement, and but for magnetic metals and some other magnets set the film's thinning and inner displacements and each slab's far face, which DFT holds as they are. r²SCAN+rVV10 in our DFT code (PAW, 480 eV, dipole correction) relaxed up to 6 Å on each side of the interface, and the same atoms of each slab alone, for up to three pairs of endings. The values are those of the pair with the highest work of separation less the cost of its two cuts, which is the potential's less what the bare slabs gain in DFT.", "check_against_measurements": {"summary": "The works were compared with published values for 30 pairs. The 6 pairs of solid elements, whose values rest on estimated surface energies, were 0.27 J/m² off (root mean square), but the 24 of a metal on a carbide, nitride or boride, mostly measured as liquid drops and then raised by 28% (the median by which the solid metals' calculated surface energies exceed their liquids' measured surface tensions), were 1.3 J/m² too high on average, and their differences hardly beat predicting none (1.15 against 1.26 J/m²). The work functions of 41 faces, nearly all of elements, were 0.31 eV off, and 0.11 eV too low on average. Works between other compounds, and the distance, are unchecked. About a fifth of the library was added after this comparison: most of its magnets, ordered alloys and semimetals, every crystal of over 24 atoms, and those with Pr, Nd or a noble gas.", "properties": {"work of separation": {"bar": "missed, with an error in a change of 1.18 J/m², against a bar of 0.45 and 1.44 for predicting no change", "least_change_taken_as_resolved": "1.45 J/m²"}, "contact potential": {"bar": "missed, with an error in a change of 0.41 eV, against a bar of 0.30 and 0.82 for predicting no change", "least_change_taken_as_resolved": "0.45 eV"}}}, "warnings": ["Nothing tests how far the two crystals would react in time, or whether this interface could be grown. Other faces, endings or oxygen contents can give very different values."], "caution": "Some of these results are doubtful; see the notes after them.", "substrate": {"formula": "YSi", "space_group": "Cmcm", "lattice_lengths_A": [4.276, 10.526, 3.837], "face": "(111)", "cells_in_the_ending": 1, "outer_planes_before_relaxing": "YSi, YSi at 0.9 Å, YSi at 2.8 Å", "on_the_relaxed_bare_face": "each element's outermost atom lies at a depth of 0.0 Å for Si and 0.2 Å for Y", "bare_work_function_eV": 3.67}, "film": {"formula": "NbIr3", "space_group": "Pm-3m", "lattice_lengths_A": [3.888, 3.888, 3.888], "face": "(110)", "cells_in_the_ending": 1, "outer_planes_before_relaxing": "Ir₂, NbIr at 1.4 Å, Ir₂ at 2.7 Å", "on_the_relaxed_bare_face": "each element's outermost atom lies at a depth of 0.0 Å for Ir and 1.2 Å for Nb", "note": "The lattice lengths are the unstrained crystal's, and the bare levels the strained film's.", "bare_work_function_eV": 4.63}, "fit": "3 cells of NbIr₃(110) on 2 of YSi(111), with [1-11] along [11-2], in 62.7 Å² and 100 atoms; the film is strained by +1.8% and −4.1% in the plane and +1.1% along its normal", "values": {"work_of_separation_J_per_m2": 4.32, "shortest_distance_across_A": 2.35, "contact_potential_eV": 0.96}, "standard_errors": {}, "definitions": {"work_of_separation_J_per_m2": "The energy to part the interface into two relaxed slabs, with the film still strained.", "shortest_distance_across_A": "The shortest distance between an atom of the substrate and one of the film.", "contact_potential_eV": "The film's work function less the substrate's, on the bare faces that join."}, "search": ["the learned potential PET-MAD, with D3's dispersion, relaxed 32 placings of 2 pairs of endings, and has a work of separation of 4.46 J/m² for this one", "YSi ends, before relaxing and in one cell of its face, in YSi, YSi at 0.9 Å, YSi at 2.8 Å", "NbIr₃ ends, before relaxing and in one cell of its face, in Ir₂, NbIr at 1.4 Å, Ir₂ at 2.7 Å"], "other_endings": ["in the same DFT with NbIr₃ ending in NbIr, Ir₂ at 1.4 Å, NbIr at 2.7 Å, which ranks 1.05 J/m² behind: contact potential +0.25 eV and work of separation 3.26 J/m², with a bare work function of 3.92 eV for NbIr₃ and Ir–Si nearest across (its joined cell's furthest atom, of Si, moved 1.86 Å; less sure, for a rearranged joined cell and the start of a reaction or of mixing)"], "bonding": "shortest distance across 2.35 Å (Ir–Si, the film's atom first); contacts within 1.17 times their covalent radii and 0.7 Å of both atoms' shortest: Ir–Si 20.7 per nm² at 2.35–2.71 Å, Nb–Si 1.6 per nm² at 2.68 Å, Ir–Y 14.4 per nm² at 2.71–3.35 Å", "structure": {"cell_A": [[-4.071, 5.515, 0.0], [-7.29, -5.515, 0.0], [0.0, 0.0, 40.32]], "symbols": "Si Y Y Si Si Y Y Si Si Y Y Si Si Y Y Si Si Y Y Si Si Y Y Si Si Y Y Si Si Y Y Si Si Y Y Si Si Y Y Si Nb Ir Ir Ir Nb Ir Ir Ir Nb Ir Ir Ir Nb Ir Ir Ir Nb Ir Ir Ir Nb Ir Ir Ir Nb Ir Ir Ir Nb Ir Ir Ir Nb Ir Ir Ir Nb Ir Ir Ir Nb Ir Ir Ir Nb Ir Ir Ir Nb Ir Ir Ir Nb Ir Ir Ir Nb Ir Ir Ir", "substrate_atoms": 40, "positions_from_the_learned_potential_A": [[-8.29, -3.34, 7.13], [-6.85, -0.72, 7.36], [-3.86, 1.49, 7.94], [-9.64, -1.49, 8.0], [-8.23, -0.58, 9.89], [-8.37, -3.53, 10.07], [-3.83, 4.12, 10.66], [-4.0, 1.18, 10.84], [-2.53, 2.05, 12.62], [-8.38, -0.89, 12.8], [-7.05, -4.27, 13.41], [-4.01, 3.82, 13.59], [-9.82, -0.81, 15.37], [-2.69, 1.77, 15.58], [-7.03, -1.58, 16.24], [-7.21, -4.55, 16.21], [-3.79, 1.91, 19.83], [-9.94, -1.01, 18.32], [-8.06, -3.92, 18.86], [-7.32, -1.13, 19.61], [-6.68, 2.18, 7.13], [-1.17, -0.72, 7.36], [-5.47, -4.03, 7.94], [-3.96, -1.49, 8.0], [-2.55, -0.58, 9.89], [-6.76, 1.99, 10.07], [-5.44, -1.4, 10.66], [-9.68, 1.18, 10.84], [-8.21, 2.05, 12.62], [-2.7, -0.89, 12.8], [-5.44, 1.24, 13.41], [-5.61, -1.7, 13.59], [-4.16, -0.8, 15.38], [-8.41, 1.78, 15.65], [-5.45, 3.97, 16.12], [-5.54, 0.97, 16.25], [-5.34, -3.55, 18.6], [-4.24, -0.77, 18.54], [-6.72, 1.61, 18.74], [-5.53, 4.33, 18.94], [-7.46, -1.04, 33.19], [-7.32, -3.8, 33.18], [-9.42, 0.32, 31.99], [-9.29, -2.41, 31.98], [-7.32, -3.8, 30.54], [-7.46, -1.04, 30.56], [-9.28, -2.42, 29.15], [-9.43, 0.33, 29.15], [-7.46, -1.04, 27.76], [-7.32, -3.8, 27.76], [-9.43, 0.34, 26.37], [-9.29, -2.42, 26.37], [-7.33, -3.81, 24.95], [-7.46, -1.04, 25.0], [-9.29, -2.43, 23.62], [-9.43, 0.34, 23.58], [-7.46, -1.01, 22.29], [-7.33, -3.83, 22.17], [-9.36, 0.41, 20.7], [-9.23, -2.39, 20.84], [-3.96, 4.47, 33.19], [-3.82, 1.71, 33.18], [-1.85, 0.32, 31.99], [-5.79, 3.11, 31.98], [-3.82, 1.72, 30.54], [-3.96, 4.47, 30.56], [-5.78, 3.1, 29.15], [-1.85, 0.33, 29.15], [-3.96, 4.47, 27.76], [-3.82, 1.72, 27.76], [-1.85, 0.34, 26.37], [-5.78, 3.09, 26.37], [-3.81, 1.72, 25.01], [-3.96, 4.48, 24.97], [-5.77, 3.1, 23.64], [-1.85, 0.34, 23.6], [-3.92, 4.54, 22.1], [-3.82, 1.72, 22.28], [-2.02, 0.27, 20.84], [-5.73, 3.08, 20.91], [-3.67, -1.04, 33.19], [-7.6, 1.71, 33.18], [-5.64, 0.32, 31.99], [-5.5, -2.41, 31.98], [-7.6, 1.72, 30.54], [-3.68, -1.04, 30.56], [-5.5, -2.42, 29.15], [-5.64, 0.33, 29.15], [-3.68, -1.04, 27.76], [-7.6, 1.72, 27.76], [-5.64, 0.34, 26.37], [-5.5, -2.42, 26.37], [-7.61, 1.73, 24.95], [-3.68, -1.04, 24.98], [-5.51, -2.44, 23.59], [-5.63, 0.35, 23.65], [-3.73, -1.09, 22.21], [-7.58, 1.72, 22.23], [-5.63, 0.31, 20.88], [-5.5, -2.44, 20.75]], "relaxed_positions_A": [[-8.29, -3.34, 7.13], [-6.85, -0.72, 7.36], [-3.86, 1.49, 7.94], [-9.64, -1.49, 8.0], [-8.23, -0.58, 9.89], [-8.37, -3.53, 10.07], [-3.83, 4.12, 10.66], [-4.0, 1.18, 10.84], [-2.53, 2.05, 12.62], [-8.38, -0.89, 12.8], [-7.05, -4.27, 13.41], [-4.01, 3.82, 13.59], [-9.84, -0.79, 15.4], [-2.71, 1.81, 15.59], [-7.06, -1.53, 16.24], [-7.24, -4.51, 16.23], [-3.75, 1.82, 19.9], [-10.01, -1.06, 18.38], [-7.97, -3.88, 18.93], [-7.32, -1.08, 19.64], [-6.68, 2.18, 7.13], [-1.17, -0.72, 7.36], [-5.47, -4.03, 7.94], [-3.96, -1.49, 8.0], [-2.55, -0.58, 9.89], [-6.76, 1.99, 10.07], [-5.44, -1.4, 10.66], [-9.68, 1.18, 10.84], [-8.21, 2.05, 12.62], [-2.7, -0.89, 12.8], [-5.44, 1.24, 13.41], [-5.61, -1.7, 13.59], [-4.17, -0.78, 15.4], [-8.44, 1.82, 15.67], [-5.46, 4.01, 16.12], [-5.57, 1.0, 16.22], [-5.23, -3.67, 18.66], [-4.32, -0.85, 18.5], [-6.61, 1.66, 18.74], [-5.61, 4.39, 18.95], [-7.42, -1.05, 33.23], [-7.28, -3.81, 33.22], [-9.38, 0.31, 32.03], [-9.25, -2.42, 32.02], [-7.28, -3.81, 30.57], [-7.42, -1.05, 30.6], [-9.24, -2.43, 29.19], [-9.39, 0.32, 29.19], [-7.42, -1.05, 27.8], [-7.28, -3.81, 27.8], [-9.39, 0.33, 26.41], [-9.25, -2.43, 26.41], [-7.29, -3.82, 24.98], [-7.42, -1.05, 25.03], [-9.25, -2.43, 23.65], [-9.37, 0.33, 23.62], [-7.41, -1.04, 22.31], [-7.3, -3.84, 22.21], [-9.31, 0.4, 20.72], [-9.22, -2.4, 20.88], [-3.92, 4.47, 33.23], [-3.78, 1.7, 33.22], [-1.81, 0.31, 32.03], [-5.75, 3.1, 32.02], [-3.78, 1.71, 30.57], [-3.92, 4.46, 30.6], [-5.74, 3.09, 29.19], [-1.81, 0.32, 29.19], [-3.92, 4.47, 27.8], [-3.78, 1.71, 27.8], [-1.81, 0.33, 26.41], [-5.74, 3.09, 26.41], [-3.77, 1.71, 25.05], [-3.92, 4.47, 25.01], [-5.74, 3.1, 23.68], [-1.82, 0.33, 23.65], [-3.87, 4.52, 22.18], [-3.78, 1.73, 22.34], [-1.98, 0.28, 20.87], [-5.66, 3.11, 20.92], [-3.63, -1.05, 33.23], [-7.56, 1.7, 33.22], [-5.6, 0.31, 32.03], [-5.46, -2.42, 32.02], [-7.56, 1.71, 30.57], [-3.64, -1.05, 30.6], [-5.46, -2.43, 29.19], [-5.6, 0.32, 29.19], [-3.64, -1.05, 27.8], [-7.57, 1.71, 27.8], [-5.6, 0.33, 26.41], [-5.46, -2.43, 26.41], [-7.56, 1.72, 24.98], [-3.64, -1.05, 25.02], [-5.48, -2.44, 23.63], [-5.59, 0.33, 23.67], [-3.69, -1.11, 22.25], [-7.54, 1.73, 22.25], [-5.57, 0.32, 20.88], [-5.49, -2.46, 20.76]], "largest_force_eV_per_A": 0.028}, "notes_on_the_results": {"warnings": ["The joined cell has rearranged, moving an atom of Si in YSi by 1.8 Å, and another search could end elsewhere.", "The crystals have begun to react or mix, and the values include that. These atoms have lost at least half of their shortest bonds to their own crystal, and are bonded to the other: 4 Si of YSi (from Si to Ir)."]}, "run_times": ["structure search with the learned potential PET-MAD and D3 (100 atoms): 217 s on 16 vCPUs (AMD EPYC).", "r²SCAN+rVV10 relaxation of a slab in our DFT code, 5 runs (40 to 100 atoms): 42 to 190 s each on 16 vCPUs (Intel Xeon).", "r²SCAN+rVV10 single point of a slab in our DFT code, 5 runs (40 to 100 atoms): 65 to 370 s each on 16 vCPUs (Intel Xeon)."]}